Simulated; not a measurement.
{"formula": "Y2AuZn4Al3", "space_group": "P-4m2", "property": "relaxed structure and formation energy", "method": {"name": "r²SCAN", "program": "dft", "known_error": "On alloys and other crystals with few anions or none in our tests, it missed measured formation enthalpies by 0.05 eV per atom and volumes by 1.5% on average. Its competing phases and elements may have used any of our builds. Put on one zero, their energies agreed within 0.13 meV per atom in nine of ten, but about one magnetic run in fifty ended in another state."}, "notes": ["A learned potential took the relaxation's first steps, and DFT finished it. No distortion of lower symmetry was looked for, except any that an order of spins or orbitals brings, so the crystal may be unstable against one.", "The values with spin–orbit coupling rest on a further run, with no atom moved. All the others leave it out.", "The hull is built from a list of measured and predicted phases of these elements, in the same method. Most of those were relaxed by a learned potential and then loosely by DFT, which in a few left the potential's cell as it was.", "In our tests the cohesive energies of 22 transition metals missed by 0.4 eV per atom on average, and a compound carries its elements' errors in proportion.", "The states at the Fermi level are averaged over about 0.1 eV.", "A label such as Zn1 counts that element's sites, in the structure's order.", "The formation energy is relative to hcp Y (ferromagnetic in r²SCAN, unlike the real metal; the moments lower that metal by about 40 meV per Y atom), fcc Au, hcp Zn and fcc Al.", "Our list of phases has no other structure of this formula, so none was compared."], "values": {"formation_energy_eV_per_atom": -0.455, "energy_above_hull_meV_per_atom": 78, "cohesive_energy_eV_per_atom": 3.29, "band_gap_eV": 0.0, "states_at_fermi_level_per_eV_per_atom": 0.35, "unenhanced_sommerfeld_coefficient_mJ_per_K2_per_mol_of_atoms": 0.83, "density_g_per_cm3": 6.45, "volume_Å3_per_atom": 18.45, "magnetic_order": "none", "formation_energy_with_spin_orbit_eV_per_atom": -0.462, "band_gap_with_spin_orbit_eV": 0.0, "states_at_fermi_level_with_spin_orbit_per_eV_per_atom": 0.35, "dimensions_of_bonding": 3, "is_polar": false, "nearest_neighbours_Å": {"Zn–Al": 2.41, "Au–Zn": 2.58, "Y–Zn": 3.16}, "neighbours": {"Y": "8 Zn (4 at 3.16 and 4 at 3.36 Å), 6 Al (4 at 3.17 and 2 at 3.42 Å) and 2 Au at 3.42 Å", "Au": "4 Zn at 2.58 Å, 4 Al at 2.93 Å and 4 Y at 3.42 Å [distorted cuboctahedron]", "Zn1 and Zn2": "4 Al at 2.52 Å, 4 Zn at 2.93 Å and 4 Y at 3.36 Å [distorted cuboctahedron]", "Zn3": "3 Al (1 at 2.41 and 2 at 2.58 Å), 2 Au at 2.58 Å and 4 Y at 3.16 Å", "Al1": "4 Zn at 2.58 Å, 4 Au at 2.93 Å and 4 Y at 3.42 Å [distorted cuboctahedron]", "Al2": "5 Zn (1 at 2.41 and 4 at 2.52 Å) and 4 Y at 3.17 Å"}, "lowest_mixture_of_other_formulas": [{"formula": "YZn2Al2", "space_group": "I4/mmm", "share_of_atoms": 0.402, "formation_energy_eV_per_atom": -0.467, "structure_is_by_analogy": true}, {"formula": "Y3Zn22", "space_group": "I4_1/amd", "share_of_atoms": 0.272, "formation_energy_eV_per_atom": -0.3, "structure_is_by_analogy": true}, {"formula": "Y3Au4Al7", "space_group": "C2/m", "share_of_atoms": 0.183, "formation_energy_eV_per_atom": -0.75, "structure_is_from": "Alexandria"}, {"formula": "YAuAl", "space_group": "Pnma", "share_of_atoms": 0.143, "formation_energy_eV_per_atom": -0.885, "structure_is_from": "the Materials Project"}], "energy_above_that_mixture_meV_per_atom": 78}, "structure": {"cell": {"a": 4.144, "c": 10.747}, "sites": [["Y", "2g", 0, 0.5, 0.2535], ["Au", "1a", 0, 0, 0], ["Zn", "1c", 0.5, 0.5, 0.5], ["Zn", "1d", 0, 0, 0.5], ["Zn", "2g", 0, 0.5, 0.8576], ["Al", "1b", 0.5, 0.5, 0], ["Al", "2g", 0, 0.5, 0.6338]], "relaxed_in": "r²SCAN", "before_relaxation": {"source": "a calculated one from the Alexandria database", "space_group": "P-4m2", "cell": {"a": 4.14, "c": 11.004}, "sites": [["Y", "2g", 0, 0.5, 0.2541], ["Au", "1a", 0, 0, 0], ["Zn", "1c", 0.5, 0.5, 0.5], ["Zn", "1d", 0, 0, 0.5], ["Zn", "2g", 0, 0.5, 0.8554], ["Al", "1b", 0.5, 0.5, 0], ["Al", "2g", 0, 0.5, 0.6347]]}}, "notes_on_the_results": {"notes": ["No lower state came from starting with parallel or opposed spins."]}, "run_times": {"relaxation_and_ground_state": ["The learned potential PET-MAD, first guess at the structure, which DFT may not use (10 atoms): 14 s on 4 vCPUs (AMD EPYC).", "r²SCAN single point, 8 runs (10 atoms): from 11 s (216 k-points, light settings) to 43 s (486 k-points) on 4 vCPUs (Intel Xeon), summing to 3.6 min.", "r²SCAN single point, 4 runs (20 atoms, spin-polarised, light settings): from 13 s (98 k-points) to 22 s (108 k-points) on 16 vCPUs, summing to 67 s.", "r²SCAN relaxation (10 atoms, 196 k-points, 5 steps): 38 s on 4 vCPUs (Intel Xeon).", "r²SCAN relaxation (10 atoms, 486 k-points, 6 steps): 13 s on 16 vCPUs (AMD EPYC).", "r²SCAN single point with band energies (10 atoms, 256 k-points, bands at 126 k-points): 13 s on 16 vCPUs (AMD EPYC).", "r²SCAN single point with density of states (10 atoms, 147 k-points, 1,176-point k-mesh for the density of states): 25 s on 4 vCPUs (Intel Xeon).", "r²SCAN+SOC single point with density of states (10 atoms, 147 k-points, 1,176-point k-mesh for the density of states): 44 s on 16 vCPUs (Intel Xeon).", "Together these used 56 vCPU-minutes."]}}